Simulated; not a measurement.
{"formula": "RbHgF3", "space_group": "Pm-3m", "property": "a calculation that gave no result", "of": {"calculation": "a search for hops in a learned potential", "settings": {"ion": "Rb", "by": "interstitial"}}, "method": {"name": "a search for hops in a learned potential, for the crystal as relaxed in r²SCAN", "program": "UPET 0.3.1, and the DFT code"}, "notes": ["The remaining notes are on the crystal's structure and ground state.", "A real form can lie above another if it is made at high pressure or temperature. DFT can also misrank two forms, as r²SCAN puts rutile above anatase, and hcp Co above bcc.", "The gap of a halide in r²SCAN is typically 25 to 35% too narrow, by our tests.", "With spin–orbit coupling a gap in r²SCAN is usually too narrow, so it needn't be nearer the real one than the gap without."], "caution": "The crystal's structure or ground state is in some doubt; see the notes after the results.", "structure": {"cell": {"a": 4.539}, "sites": [["Rb", "1a", 0, 0, 0], ["Hg", "1b", 0.5, 0.5, 0.5], ["F", "3c", 0, 0.5, 0.5]], "relaxed_in": "r²SCAN", "starting_structure": "a measured one from the Crystallography Open Database"}, "ground_state": {"method": "r²SCAN", "program": "dft", "energy_above_hull_meV_per_atom": 11, "magnetic_order": "none"}, "notes_on_the_results": {"notes": ["No barrier is given for interstitial Rb, since the search in the learned potential failed to reach the saddle of a hop that may decide the barrier, and a second search, in PET-OMat, gave no sound path either. So DFT had no sound path to calculate. The search ran in the learned potential PET-MAD, in a supercell of 80 atoms that repeats every 12.8 Å, with the crystal's lattice held. The potential has no notion of charge. In PET-MAD the perfect supercell is slightly unstable: relaxed from small random shifts, its atoms end up to 0.37 Å from their sites, and its energy falls by 7.1 meV per atom, or 0.57 eV in all. The hops are those of the distorted supercell, with one of each kind standing for the rest. The interstitial is at (0.00, 0.00, 0.33), with 8 F at 2.65 to 2.93 Å, 4 Hg at 3.34 Å and 2 Rb at 2.94 to 3.41 Å. Halfway along, and roughly relaxed by the potential in the smaller cell, 2 hops whose saddles weren't reached lie at 0.40 eV and 0.41 eV. The search broke down there, so that is no result. Every barrier, place, length and energy here, but the perfect crystal's, comes from structures that the learned potential relaxed and DFT didn't. Fixed settings of the search for hops, unless a run says otherwise: BFGS relaxes the defect's forms to 0.015 eV/Å or for 150 steps, whichever comes first. Each hop is first relaxed halfway along, in up to 5 of the roomiest ways past the atoms in between. Only hops that may bear on a barrier, and a few more, get a band, by one of those ways. Another way gets one only if its middle lies below that band's top, so a lower way can be missed. A band starts with 5 to 9 images between its ends, and has springs of 1 eV/Å² and the improved tangent. FIRE moves it to 0.3 eV/Å or for 25 steps, and then, with its top image climbing and looser limits for the others, to 0.04 eV/Å or for 80 steps. A band that passes a resting place is split there. A top image that hasn't settled is then moved on its own, by BFGS. A hop is given up if its ends relax to other places, if over 0.12 eV/Å is left on its top image, or if an atom jumps over 2.2 Å between images. In a larger cell BFGS relaxes each form and saddle to 0.01 eV/Å or for 110 steps, with a saddle kept from moving along its unstable mode, or along its band if none is found. It counts as lost there if its fastest atom's distance to one of its 4 nearest neighbours changes by over 0.3 Å. Any band still running 120 minutes into the search is stopped, and so is any relaxation at 180 minutes. Fixed settings of the denser bands in PET-MAD: up to 12 hops that still have no saddle, and may decide the easiest path or the barrier that was asked for, get such bands from two starts, and keep the lower. Those have 7 to 35 images between their ends, whatever number the run has set, and springs of 5 eV/Å². FIRE moves them whole for up to 250 steps, and only then do their top images climb, by BFGS. They are given up 220 minutes into the search, and in this potential the search's other two limits on time are 180 minutes longer than usual. Within one search, any second potential only recalculates the energies, with no atom moved, and its figures aren't given here.", "The remaining notes are on the crystal's structure and ground state.", "The crystal lies 11 meV per atom above another structure of this formula, one built by analogy with a form of KCdF₃, in space group Pnma."]}, "run_times": {"this_calculation": ["The learned potential PET-MAD, relaxations and nudged elastic bands for an interstitial's hops, then single points of the smaller cell in PET-OMat (81 atoms, minima and saddles relaxed again with 321 atoms): 2.2 min on 16 vCPUs (Intel Xeon).", "The learned potential PET-OMat, relaxations and nudged elastic bands for an interstitial's hops, unfinished (81 atoms): 17 s on 16 vCPUs (Intel Xeon).", "Together these used 40 vCPU-minutes."]}}